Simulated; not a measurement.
{"formula": "Na2Rh2SnO6", "space_group": "C2/m", "property": "band gap", "method": {"name": "HSE06, without phonons or spin–orbit coupling, but for the values that name the coupling", "program": "dft", "known_error": "In our tests on 13 compounds of Ru, Rh or Os without moments, to which it gave under 2.3 eV, HSE06's gap was always wider than the measured one, by 0.35 eV on average."}, "notes": ["If this gap lies between the filled and the empty d levels of Rh, excitations within that shell can absorb light far below it.", "HSE06's band edges were sought on its k-mesh, at points where the ground state's bands lie at or near their edges, and where its own levels pointed to a narrower gap. So a place that symmetry doesn't fix is usually taken from those bands, and is only rough.", "The change that spin–orbit coupling makes to the gap is from HSE06 made self-consistent with it.", "Coordinates of k are in the reciprocal axes of the conventional cell."], "structure": {"cell": {"a": 5.345, "b": 9.353, "c": 5.719, "beta": 109.93}, "sites": [["Na", "4g", 0, 0.1734, 0], ["Rh", "4h", 0, 0.334, 0.5], ["Sn", "2c", 0, 0, 0.5], ["O", "4i", 0.2606, 0, 0.303], ["O", "8j", 0.2357, 0.171, 0.6943]], "relaxed_in": "r²SCAN", "starting_structure": "a calculated one from the Alexandria database"}, "values": {"band_gap_eV": 3.68, "gap_type": "indirect", "valence_top_at": "zone-boundary point k = (0, 1, 0.5)", "conduction_bottom_at": "near k = (0.71, 0, −0.29)", "least_direct_gap_eV": 3.77, "least_direct_gap_at": "near k = (0.21, 1, 0.31)", "band_gap_with_spin_orbit_eV": 3.67, "least_direct_gap_with_spin_orbit_eV": 3.75}, "ground_state": {"method": "r²SCAN", "program": "dft", "energy_above_hull_meV_per_atom": 12, "band_gap_eV": 2.09, "band_gap_with_spin_orbit_eV": 2.08, "magnetic_order": "none"}, "run_times": {"this_property": ["HSE06 single point with band energies, 2 runs (11 atoms): 13 s (80 k-points, bands at 8 k-points) and 34 s (3×3×3 k-mesh, bands at 3 k-points) on 16 vCPUs (Intel Xeon).", "HSE06+SOC single point with band energies (11 atoms, 3×3×3 k-mesh, bands at 3 k-points): 31 s on 16 vCPUs (AMD EPYC).", "Together these used 21 vCPU-minutes."]}}